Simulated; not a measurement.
{"material": "amorphous Si₂N₂O", "defect": "Zr in place of Si", "method": "These results are calculated by density functional theory, in the hybrid HSE06 unless a key names another functional. The film is modelled by 6 periodic cells, with no surface, which were chosen from 32 for a low energy, a wide gap and few dangling bonds. First the learned potential PET-MAD-S 1.6 quenched 1 from the melt at about 60 K/ps, with springs to keep hot anions from pairing; learned NEP potentials quenched 5 from the melt at about 4 K/ps and a chosen density, with springs against gas molecules, and the learned PET-MAD-S 1.6 annealed those. r²SCAN then aged each by keeping whichever of over 100 local disturbances lowered it, and r²SCAN+rVV10 relaxed it to zero stress. Plain r²SCAN then relaxed its atoms once more. Each site is a random Si atom of a cell. The film only relaxes about the defect, and isn't melted or annealed with it, so an impurity that was there during growth may be bonded otherwise. Our plane-wave PAW DFT code relaxed each charge at fixed volume and spin, first in r²SCAN (500 eV) from distorted starts and from the neighbouring charges' structures, and then in HSE06 (450 eV) from the best of those, at the k-point (¼, ¼, ¼), with Γ too for the band edges. Spin–orbit coupling and zero-point motion are left out. Charged cells have Kumagai and Oba's correction, and vertical levels that of Gake et al., both in our own code, with the film's dielectric constants from perturbation theory in r²SCAN, at Γ in one to three of its cells.", "known_error": "In our tests, mostly on vacancies, H and main-group guests in oxides and nitrides, a site's thermodynamic level in HSE06 moved by 0.05 eV in VASP at the same structures (root mean square), by 0.2 in a cell four times as large, and by 0.2 with 60% more starts, which moved a mean of six sites by 0.1. Most hardly moved, and a few by 1 eV or more. Those starts moved HSE06's vertical levels by 0.4 eV, and formation energies in both HSE06 and r²SCAN by 0.2, apart from two sites in Si₃N₄. Where we compared them, HSE06's gaps of such cells lay from about 1.5 eV under measured ones (SiO₂ and AlN) to about 1 over (Nb₂O₅), so whether a level near an edge is in a real film's gap isn't settled.", "check_against_measurements": "We found no measured level of an identified defect in an amorphous nitride. In HSE06, eleven vertical levels in amorphous oxides were 0.9 eV from measured absorption, photoemission and detrapping energies (root mean square), which misses our bar of 0.6, though an absorption also has the attraction that these leave out. The error in a change was 1.2 eV, against 2.1 for predicting none. HSE06's thermodynamic levels in two silicate glasses failed against redox potentials in melts: under 80% of pairs were in order, and changes were worse than predicting none. A melt compensates each charge and these cells don't, and the errors follow the defect's charge, by about 1 eV for each unit.", "definitions": "A level is the Fermi level at which two relaxed charges are equal in energy, whatever barrier lies between them. A vertical level keeps the atoms of its first charge, and has no attraction between electron and hole. Each method's edges are its own highest filled and lowest empty levels of the same cell with nothing added. They can be tail states, and they and the film's own traps can lie on the miscoordinated atoms that a fast quench leaves. U is the level at which a charge gains an electron less that at which it loses one. It is given only at sites where every carrier is on or beside the defect, and the spin on the Zr changes in both steps with no bond between anions made or broken, so its mean needn't be the difference of the mean levels. A carrier counts as spread if under about half of it lies in a sphere of 15 atoms' volume. So small a cell can't hold a shallow, hydrogen-like state. A state with no unpaired electron is spin-restricted. Each method has its own state of each charge, which is the lowest that it found, except that one with a spread carrier has to be 0.7 eV lower to count, and one with a carrier trapped elsewhere 0.5 eV. Charges that weren't tried can be lower, as the film itself can trap further carriers. A bond is any contact within 0.45 Å of the covalent radii's sum that no third atom bridges at over 80°. Formation energies have the Fermi level at the method's own valence edge, and exchange atoms with ω-Zr and Si. They leave out what the glass itself gained, where undoing the defect shows a gain. If the Zr held all the change, its formal valence would be the charge plus 4. An atom's spin or share is that in its Voronoi cell.", "charges_tried": ["+1", "0", "−1"], "site": "6 of 6", "place_angstrom": [4.38, 9.95, 0.17], "bonds_of_the_Si_that_was_there_in_r2scan": "N at 1.73, N at 1.76, N at 1.77, N at 1.77 Å", "the_host_cells_atoms_by_number_of_bonds_in_r2scan": {"N": {"3": 44}, "O": {"2": 20, "3": 2}, "Si": {"4": 42, "5": 2}}, "structure_before_relaxing_made_from_the_r2scan_host": {"lattice_angstrom": [[10.602, 0.083, -0.054], [0.084, 11.062, -0.032], [-0.054, -0.032, 10.816]], "positions_angstrom": {"N1": [1.18, 4.73, 6.43], "N2": [1.58, 5.72, 3.87], "N3": [7.95, 3.45, 2.6], "N4": [6.39, 2.63, 0.89], "N5": [0.71, 10.54, 4.69], "N6": [7.68, 6.04, 6.36], "N7": [5.09, 1.87, 3.32], "N8": [0.5, 0.35, 10.41], "N9": [1.75, 10.67, 7.6], "N10": [3.73, 3.99, 5.15], "N11": [10.57, 3.55, 3.62], "N12": [10.17, 7.51, 6.52], "N13": [0.47, 1.92, 6.33], "N14": [1.13, 6.64, 10.46], "N15": [5.77, 1.3, 9.47], "N16": [9.42, 2.08, 1.14], "N17": [5.32, 9.5, 9.59], "N18": [10.58, 5.58, 1.64], "N19": [3.13, 9.51, 5.32], "N20": [6.38, 7.42, 2.72], "N21": [7.07, 0.59, 7.64], "N22": [2.62, 10.17, 10.61], "N23": [6.09, 7.38, 8.45], "N24": [8.04, 8.15, 4.47], "N25": [5.72, 9.97, 3.44], "N26": [0.22, 8.9, 9.09], "N27": [7.38, 8.5, 0.16], "N28": [8.34, 10.9, 10.56], "N29": [8.08, 9.09, 7.98], "N30": [3.73, 8.57, 7.42], "N31": [8.54, 4.3, 10.58], "N32": [3.04, 10.73, 2.77], "N33": [9.77, 10.49, 6.89], "N34": [2.86, 6.34, 1.61], "N35": [1.71, 4.02, 0.22], "N36": [4.87, 0.29, 1.04], "N37": [4.46, 8.61, 1.33], "N38": [9.27, 6.07, 4.09], "N39": [8.59, 10.11, 2.65], "N40": [3.58, 7.42, 9.87], "N41": [3.68, 2.65, 10.72], "N42": [8.71, 1.93, 9.42], "N43": [9.44, 1.37, 3.97], "N44": [8.12, 6.32, 1.61], "O45": [0.46, 10.69, 2.09], "O46": [4.87, 2.58, 7.28], "O47": [5.35, 7.4, 5.78], "O48": [2.03, 2.79, 8.4], "O49": [5.41, 4.29, 3.02], "O50": [7.57, 10.56, 5.29], "O51": [3.0, 5.02, 9.05], "O52": [4.33, 0.14, 7.2], "O53": [5.16, 5.25, 7.16], "O54": [7.67, 3.92, 7.96], "O55": [6.46, 3.69, 5.6], "O56": [5.51, 6.3, 0.45], "O57": [1.63, 7.01, 8.02], "O58": [2.65, 6.65, 5.86], "O59": [9.03, 3.58, 5.77], "O60": [1.61, 8.43, 3.27], "O61": [1.81, 1.58, 1.53], "O62": [2.93, 3.52, 2.62], "O63": [3.9, 7.56, 3.81], "O64": [10.26, 3.92, 8.35], "O65": [10.0, 8.79, 0.72], "O66": [9.3, 6.73, 10.06], "Si67": [0.99, 6.46, 6.71], "Si68": [0.83, 3.27, 7.41], "Si69": [1.46, 5.56, 0.87], "Si70": [4.6, 0.22, 2.77], "Si71": [0.49, 0.11, 6.39], "Si72": [4.19, 3.35, 3.59], "Si73": [10.58, 5.25, 3.33], "Si74": [7.97, 6.9, 3.22], "Si75": [5.02, 3.87, 6.34], "Si76": [5.09, 8.48, 2.91], "Si77": [1.33, 10.3, 9.33], "Si78": [4.08, 7.1, 0.64], "Si79": [2.56, 2.9, 1.18], "Si80": [10.09, 2.6, 5.0], "Si81": [8.82, 3.58, 9.04], "Si82": [7.42, 0.81, 9.34], "Si83": [8.55, 9.61, 0.88], "Si84": [2.66, 3.58, 9.68], "Si85": [7.76, 4.31, 6.38], "Si86": [2.15, 9.88, 3.95], "Si87": [10.47, 7.86, 10.28], "Si88": [4.6, 8.18, 8.77], "Si89": [8.03, 3.11, 0.84], "Si90": [3.24, 10.12, 6.94], "Si91": [9.8, 8.94, 7.67], "Si92": [5.43, 1.14, 7.81], "Si93": [2.38, 5.04, 5.22], "Si94": [8.05, 10.49, 6.83], "Si95": [1.72, 11.09, 1.07], "Si96": [9.41, 2.57, 2.75], "Si97": [3.81, 7.97, 5.78], "Si98": [6.9, 8.67, 9.28], "Si99": [6.31, 2.99, 2.57], "Si100": [2.34, 6.48, 9.31], "Si101": [8.84, 7.02, 5.48], "Si102": [10.1, 10.91, 3.35], "Si103": [6.14, 6.57, 6.96], "Si104": [2.43, 7.05, 3.11], "Si105": [5.16, 1.74, 0.12], "Si106": [7.42, 9.69, 3.92], "Si107": [9.22, 5.72, 0.52], "Si108": [6.75, 7.16, 1.07], "Si109": [9.57, 1.02, 10.62], "Zr110": [4.38, 9.95, 0.17]}}, "gap_in_hse06_ev": 4.62, "gap_in_r2scan_ev": 3.67, "levels": [{"charges": "+1/0", "above_valence_edge_in_hse06_ev": 1.18, "below_conduction_edge_in_hse06_ev": 3.44, "above_valence_edge_in_r2scan_ev": 0.61, "notes_on_hse06": ["Here a carrier lies mainly on the film's atoms beyond the defect's first neighbours at charge +1, in a trap that the film has anyway or that the defect made."]}, {"charges": "0/−1", "above_valence_edge_in_hse06_ev": 3.6, "below_conduction_edge_in_hse06_ev": 1.02, "above_valence_edge_in_r2scan_ev": 2.85, "notes_on_hse06": ["Here a carrier lies mainly on the film's atoms beyond the defect's first neighbours at charge −1, in a trap that the film has anyway or that the defect made."]}], "vertical_levels": [{"from_charge": "0", "to_charge": "−1", "above_valence_edge_in_hse06_ev": 5.26, "below_conduction_edge_in_hse06_ev": -0.64, "notes_on_hse06": ["Here it lies within the conduction band."]}], "states_in_hse06": [{"charge": "+1", "unpaired_electrons": 1, "carriers": "some trapped elsewhere in the film", "lowest_of_the_charges_tried_at_fermi_levels": "below 1.18 eV", "formation_energy_in_r2scan_ev": -1.59, "correction_included_in_hse06_ev": 0.43, "bonds_of_the_added_Zr": "N at 2.04, N at 2.05, N at 2.06, N at 2.07, N at 2.63 Å", "atoms_with_most_spin": [{"atom": "N32", "spin": 0.81, "from_the_added_atom_angstrom": 3.6, "bonds": "Si at 1.71, Si at 1.73 Å"}], "unpaired_electrons_tried_in_either_method": [1], "starts": {"HSE06": 3, "r²SCAN": 9}, "largest_force_ev_per_angstrom": 0.018, "relaxed_positions_of_atoms_that_moved_over_0.15_angstrom": {"N7": [5.27, 1.96, 3.47], "N8": [0.22, 0.5, 10.12], "N15": [5.54, 1.14, 9.55], "N17": [5.54, 9.47, 9.32], "N22": [2.25, 10.21, 10.49], "N23": [6.15, 7.2, 8.47], "N32": [3.27, 10.94, 3.38], "N36": [4.79, 0.51, 1.25], "N37": [4.39, 8.57, 1.51], "N40": [3.64, 7.6, 9.94], "N42": [8.33, 2.03, 9.56], "O51": [3.07, 5.16, 9.21], "O60": [1.72, 8.48, 3.18], "O61": [1.88, 1.46, 1.41], "O62": [2.93, 3.35, 2.66], "O64": [10.19, 3.74, 8.35], "Si70": [4.79, 0.34, 2.96], "Si77": [1.11, 10.32, 9.17], "Si82": [7.2, 0.74, 9.41], "Si95": [1.32, 11.24, 0.68], "Si98": [7.0, 8.56, 9.18], "Si100": [2.39, 6.62, 9.39], "Si109": [9.33, 1.08, 10.58], "Zr110": [4.33, 10.01, 0.03]}}, {"charge": "0", "unpaired_electrons": 0, "lowest_of_the_charges_tried_at_fermi_levels": "above 1.18 eV and below 3.60 eV", "formation_energy_in_r2scan_ev": -0.98, "bonds_of_the_added_Zr": "N at 2.01, N at 2.04, N at 2.06, N at 2.07, N at 2.67 Å", "unpaired_electrons_tried_in_either_method": [0], "starts": {"HSE06": 1, "r²SCAN": 8}, "largest_force_ev_per_angstrom": 0.014, "relaxed_positions_of_atoms_that_moved_over_0.15_angstrom": {"N4": [6.36, 2.78, 0.87], "N7": [5.21, 1.95, 3.44], "N8": [0.24, 0.5, 10.14], "N14": [1.19, 6.77, 10.55], "N15": [5.59, 1.23, 9.5], "N17": [5.52, 9.49, 9.37], "N19": [3.05, 9.39, 5.39], "N22": [2.26, 10.21, 10.5], "N23": [6.15, 7.23, 8.48], "N32": [3.22, 10.82, 3.05], "N36": [4.91, 0.52, 1.19], "N37": [4.44, 8.49, 1.51], "N40": [3.65, 7.56, 9.95], "N42": [8.39, 2.02, 9.52], "O45": [0.4, 10.77, 1.97], "O51": [3.07, 5.15, 9.17], "O61": [1.79, 1.54, 1.36], "O64": [10.2, 3.77, 8.35], "Si70": [4.69, 0.3, 2.91], "Si77": [1.12, 10.34, 9.18], "Si82": [7.23, 0.76, 9.38], "Si95": [1.34, 11.24, 0.71], "Si100": [2.39, 6.62, 9.39], "Si109": [9.34, 1.09, 10.59]}}, {"charge": "−1", "unpaired_electrons": 1, "carriers": "some trapped elsewhere in the film", "lowest_of_the_charges_tried_at_fermi_levels": "above 3.60 eV", "formation_energy_in_r2scan_ev": 1.86, "correction_included_in_hse06_ev": 0.14, "bonds_of_the_added_Zr": "N at 2.01, N at 2.03, N at 2.05, N at 2.06, N at 2.76 Å", "atoms_with_most_spin": [{"atom": "Si67", "spin": 0.57, "from_the_added_atom_angstrom": 6.5, "bonds": "O at 1.60, N at 1.74, N at 1.84 Å"}, {"atom": "N12", "spin": 0.1, "from_the_added_atom_angstrom": 7.0, "bonds": "Si at 1.72, Si at 1.74, Si at 1.74 Å"}], "other_minima": [{"uncorrected_energy_over_this_in_hse06_ev": 1.03, "unpaired_electrons": 1, "carriers": "on or beside the defect"}], "unpaired_electrons_tried_in_either_method": [1], "starts": {"HSE06": 2, "r²SCAN": 8}, "largest_force_ev_per_angstrom": 0.025, "relaxed_positions_of_atoms_that_moved_over_0.15_angstrom": {"N4": [6.37, 2.78, 0.87], "N6": [7.64, 5.95, 6.23], "N7": [5.23, 1.92, 3.44], "N8": [0.22, 0.49, 10.13], "N12": [9.93, 7.47, 6.7], "N15": [5.57, 1.18, 9.53], "N17": [5.5, 9.46, 9.38], "N19": [3.07, 9.32, 5.38], "N22": [2.24, 10.19, 10.49], "N23": [6.17, 7.21, 8.48], "N32": [3.22, 10.81, 3.07], "N36": [4.89, 0.52, 1.2], "N37": [4.47, 8.49, 1.45], "N42": [8.37, 2.02, 9.55], "O45": [0.41, 10.77, 1.96], "O47": [5.5, 7.49, 5.83], "O58": [3.15, 6.38, 5.91], "O60": [1.74, 8.43, 3.18], "O61": [1.81, 1.53, 1.33], "O62": [2.93, 3.34, 2.65], "O64": [10.22, 3.71, 8.36], "Si67": [0.81, 6.48, 6.63], "Si70": [4.69, 0.29, 2.92], "Si77": [1.1, 10.32, 9.17], "Si82": [7.22, 0.75, 9.39], "Si88": [4.72, 8.1, 8.74], "Si95": [1.33, 11.23, 0.7], "Si97": [3.89, 7.85, 5.8], "Si109": [9.34, 1.08, 10.6]}}]}